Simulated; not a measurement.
{"fragment": "CHCHC(CCH)CHC", "formula": "C7H4", "face": "Ru(10-15)", "about": "Part of a network of reactions for the thermal atomic layer deposition of Ru on itself. The slab was cut from the crystal at rev-vdW-DF2's lattice (a = 2.711, c = 4.276 Å), and is 7.2 Å thick, with its lowest 50% of atoms held. It has narrow (0001) terraces, between steps of both close-packed sorts. In rev-vdW-DF2's tests of this slab with Cl, CO and an adatom, a finer k-mesh than the energies' moved an energy of adsorption by up to 0.01 eV (0.6%), a wider cell (where the site was the same) by 0.01 eV (0.6%), and more held layers by 0.13 eV (7.0%), where the percentages are of those energies' mean size.", "method": "Plane-wave PAW DFT. rev-vdW-DF2 made the structures and vibrations, from starts that learned potentials proposed, and r²SCAN+rVV10, optB88-vdW and RPBE are single points on those structures. optB88-vdW is close kin to rev-vdW-DF2, so their agreement shows little, and RPBE has no dispersion, so it binds large fragments too weakly. A star marks what is adsorbed. Each fragment is alone in its cell on a clean face, where a film that grows is crowded and rough. Energies are electronic, with no zero-point energy unless they say so. The slab is Ru80, with its lowest 40 atoms held, in a cell of 1.35 nm² by 22.5 Å, with a dipole correction. Its k-mesh is 2×2 shifted for structures and 3×3 for energies, which are extrapolated from a Gaussian smearing of 0.2 eV. Each energy had a search for lower electronic states. rev-vdW-DF2's also tested for a magnet, and the other methods have spin only where it found one. Free molecules and solids were relaxed in rev-vdW-DF2 too, in cells and meshes of their own, and each method has one cutoff for them and the slab. Atoms count as bonded within 1.22 times the sum of their covalent radii plus 0.1 Å, and hollows of different stacking aren't told apart. Wavenumbers are with the slab held still, so by the reduced mass the stretch of a bond to one of its atoms is too low, by up to about half where that atom is much the lighter.", "search": "The learned potential PET-MAD relaxed 112 starts, which were made by docking it at random sites. It then tried 96 changes to the lowest. Another learned potential relaxed 144 more starts. DFT relaxed 6 of the proposed structures. Its state came from none of those searches' starts, but from a second search or a saddle's descent.", "known_errors": ["Against 9 binding energies of H, O and small molecules on Ru, Rh and Ir, derived from measurements, the mean absolute error was 0.33 eV (29% of the mean size) in rev-vdW-DF2, 0.49 (43%) in r²SCAN+rVV10, 0.33 (29%) in optB88-vdW and 0.29 (25%) in RPBE. In rev-vdW-DF2, all of them were too strong. RPBE's error is mostly that of NH₃ and two alkanes, which it binds too weakly or not at all. In rev-vdW-DF2, 7 differences between them of over 0.2 eV (0.61 on average) were 25% off, and 100% had the right sign. So rev-vdW-DF2 missed our pass mark (0.2 eV and 25%, with differences under 50% off and 85% right in sign). Trends between faces are barely tested. No measured case had a halogen, a precursor or a large ligand, or was on Mo or a compound.", "A random 75 early fragments were searched again, about three times as hard and from another seed. In rev-vdW-DF2 that found a state over 0.1 eV lower (3% of a mean formation energy) in 6 of them, by at most 0.8 eV. The larger ones among them had had about 50 to 65 starts on PET-MAD, where later ones have 112."], "first_starts_that_became_something_else_on_PET-MAD": {"cyclo[C(CCH)CHCCHCH]*": 5, "cyclo[C(CHCH)CCHCCH]*": 2, "cyclo[C(CCH)(CHC)CHCH]*": 2, "cyclo[C(CCH)CCCHCH]* + H*": 1, "others": 6}, "formation_energy_eV": {"reaction": "7 CH4(g) → CHCHC(CCH)CHC* + 12 H2(g)", "rev-vdW-DF2": 6.21, "r²SCAN+rVV10": 7.0, "optB88-vdW": 6.5, "RPBE": 8.9, "range": "2.69 eV, 38% of their mean size (0.79 eV without RPBE)", "signs": "agree"}, "in_rev-vdW-DF2": {"bonded": "C to 3 Ru (×3); C to 1 Ru (×2); C to 2 Ru", "bonds_to_the_slab_Å": {"C1–Ru(s)": [1.99, 2.06, 2.09], "C2–Ru(s)": [2.3], "C5–Ru(s)": [2.11, 2.12, 2.35], "C6–Ru(s)": [2.14, 2.22, 2.23], "C8–Ru(s)": [2.3], "C10–Ru(s)": [2.07, 2.11]}, "own_bonds_Å": {"C1–C2": 1.44, "C2–C4": 1.45, "C4–C5": 1.47, "C5–C6": 1.45, "C4–C8": 1.43, "C8–C10": 1.44}, "bader_charge_e": -1.52, "bader_charges_e": {"C1": -0.5, "C2": -0.09, "C4": 0.0, "C5": -0.33, "C6": -0.37, "C8": -0.1, "C10": -0.34}, "work_function_eV": {"clean": 4.87, "with_it": 4.64}, "d_band_centre_of_the_bonded_atoms_when_clean_eV": -1.47, "largest_move_of_a_slab_atom_Å": 0.15, "wavenumbers_cm-1": "192 208 263 283 347 354 376 411 435 481 491 516 559 584 682 730 789 796 823 846 993 1023 1093 1145 1150 1181 1281 1340 1361 2995 3009 3022 3038", "poses_and_their_eV_above_it_on_the_structures_mesh": [["C to 3 Ru (×3); C to 1 Ru (×2); C to 2 Ru", 0.0], ["C to 3 Ru; C to 1 Ru (×2); C to 2 Ru (×3)", 0.14], ["C to 4 Ru; C to 1 Ru (×3); C to 3 Ru (×2); C to 2 Ru", 0.17], ["C to 3 Ru; C to 1 Ru (×3); C to 2 Ru (×3)", 0.19], ["C to 3 Ru; C to 1 Ru (×2); C to 2 Ru (×3)", 0.21], ["C to 3 Ru (×3); C to 1 Ru (×3); C to 2 Ru", 0.25]], "structure_Å": "C1 0.00 0.00 0.86; C2 1.35 0.00 1.36; H3 1.66 -0.90 1.91; C4 2.38 1.01 1.29; C5 2.33 2.12 0.32; C6 2.30 3.57 0.44; H7 2.01 4.09 1.36; C8 3.62 0.89 1.98; H9 3.68 0.18 2.81; C10 4.72 1.76 1.66; H11 5.55 1.84 2.36; Ru(s) 1.04 -0.06 -0.92; Ru(s) -1.30 1.17 -0.09; Ru(s) -0.97 -1.60 -0.06; Ru(s) 3.09 1.60 -1.57; Ru(s) 0.69 2.76 -0.86; Ru(s) 4.46 3.12 0.12; Ru(s) 2.77 4.30 -1.52; Ru(s) 4.83 0.33 0.10"}, "run_times": ["a search for a fragment's poses with the learned potential PET-MAD (91 atoms): 737 s on 16 vCPUs (AMD EPYC).", "relaxations with a learned potential, and not DFT (91 atoms): 32 s on one shared H100.", "rev-vdW-DF2 relaxation of a slab, 7 runs (80 to 91 atoms): 45 to 370 s each on 16 vCPUs (AMD EPYC, Intel Xeon).", "rev-vdW-DF2 single point on a slab, with a search for lower electronic states, 3 runs (80 to 91 atoms): 29 to 1,152 s each on 16 vCPUs (AMD EPYC, Intel Xeon).", "r²SCAN+rVV10 single point on a slab, with a search for lower electronic states, 2 runs (80 to 91 atoms): 156 to 233 s each on 16 vCPUs (AMD EPYC).", "optB88-vdW single point on a slab, with a search for lower electronic states, 2 runs (80 to 91 atoms): 54 to 87 s each on 16 vCPUs (AMD EPYC).", "RPBE single point on a slab, with a search for lower electronic states, 2 runs (80 to 91 atoms): 37 to 164 s each on 16 vCPUs (AMD EPYC, Intel Xeon).", "rev-vdW-DF2 force constants of an adsorbate by finite differences in the DFT code, 2 runs (91 atoms): 923 to 1,956 s each on 16 vCPUs (AMD EPYC, Intel Xeon)."]}